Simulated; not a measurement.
{"formula": "Mg2InGa", "space_group": "Fm-3m", "property": "optical response and colour of a metal", "method": {"name": "r²SCAN", "program": "dft", "known_error": "In our tests on 21 metals, its reflectance near 633 nm missed the measured one by 4 percentage points in the median, but by 19 to 28 in copper, TiN and AuAl₂, and in an earlier test by 38 in VN."}, "notes": ["The spectrum is that of independent particles, without local fields or spin–orbit coupling. The free electrons' damping isn't calculated, but taken as 0.1 eV. The transitions between bands are smeared by 0.1 eV, and their lifetimes, which would smooth peaks and dips, are left out.", "A reflectance is a flat surface's at normal incidence, and the colour is that of its mirror reflection in daylight. They and ε are means over polarisations. The film is free-standing and has that mean ε, and the sunlight is AM1.5G. The sphere is far smaller than the wavelength, and a value for a range is a mean over photon energy. The dip is the lowest clear local minimum from 390 to 750 nm, and its place is only rough.", "The lowest plasmon is taken as the first energy at which ε₁ rises through zero with an ε₂ under 2, or under 5 if that zero is sharp. The strongest peak of energy loss can lie far higher. Over 8 eV ε₁ often grazes zero, so the plasmon can be many eV wide, and another zero could have counted. Its energy hasn't been tested against measurement."], "caution": "The crystal's structure or ground state is in some doubt; see the notes after the results.", "structure": {"cell": {"a": 6.939}, "sites": [["Mg", "8c", 0.25, 0.25, 0.25], ["In", "4a", 0, 0, 0], ["Ga", "4b", 0.5, 0.5, 0.5]], "relaxed_in": "r²SCAN", "starting_structure": "a calculated one from the Alexandria database"}, "values": {"unscreened_plasma_energy_of_free_electrons_eV": 8.05, "lowest_plasmon_eV": 12.07, "interband_onset_eV": null, "reflectance_percent": {"450 nm": 81, "550 nm": 50, "633 nm": 94, "650 nm": 95}, "permittivity_at_633_nm": {"ε1": -17, "ε2": 2.5}, "dip_in_reflectance": {"wavelength_nm": 570, "reflectance_percent": 39}, "interband_ε2": {"0.5 eV": 146, "0.75 eV": 36, "1 eV": 14, "1.25 eV": 6.5, "1.5 eV": 3.5, "2 eV": 1.7, "3 eV": 9.9, "5 eV": 1.2}, "plasmonic_quality_−ε1/ε2_at_633_nm": 6.9, "colour_CIELAB": {"L*": 83, "a*": 23, "b*": -14, "C*": 27}, "sunlight_absorbed_by_an_opaque_piece_percent": 13, "daylight_through_a_10_nm_film_percent": 32, "absorption_of_a_small_sphere_in_water_um2_per_um3": {"400 to 700 nm": 9.3, "700 to 1350 nm": 0.4}, "mean_interband_ε2_from_800_to_2500_nm": 28}, "ground_state": {"method": "r²SCAN", "program": "dft", "energy_above_hull_meV_per_atom": 64, "magnetic_order": "none"}, "notes_on_the_results": {"notes": ["The mean ε₁ first rises through zero at 2.17 eV, but with an ε₂ of 8.5 that is too damped to count as a plasmon. The lowest zero that is sharp, or has little loss, is the plasmon at 12.07 eV.", "Up to 8 eV, the mean ε₂ of the transitions between bands has a local peak of 32 at 2.5 eV. It is already over 1 at 0.3 eV, the lowest energy that is looked at, so no onset is given. A clear window, in which it stays under 1 just above the plasmon, is looked for only where the plasmon lies under 5 eV.", "Between 0.5 and 5 eV, a small sphere of it in water absorbs with its most prominent peak at 2.12 eV, where its cross-section for each volume is 47 μm² per μm³ and ε is −4.6 + 4.6i. By 5 eV that cross-section has risen further, to 70. The sphere's plasmon needs ε₁ near −3.5 and a small ε₂.", "The remaining notes are on the crystal's structure and ground state.", "Another structure of this formula, one from Alexandria in space group P4/mmm, lies 23 meV per atom below the crystal."]}, "run_times": {"this_property": ["r²SCAN single point with independent-particle optics (4 atoms, 9×9×9 k-mesh, 50 bands, k·p interpolation between the k-points): 28 s on 4 vCPUs (Intel Xeon)."]}}